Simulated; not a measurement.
{"formula": "HfB2O5", "space_group": "P2_1/c", "property": "relaxed structure and ground state", "method": {"name": "SCAN", "program": "VASP 6.6.1", "in_general": "The crystal is relaxed with density functional theory in VASP, a plane-wave PAW code, using SCAN, a meta-GGA functional, with spin. DFT starts from a learned potential's guess (PET-MAD or PET-OMat) where that lies near the starting structure, and from the starting structure too where the guess goes far. A few collinear magnetic orders are tried wherever a moment survives, and the relaxation keeps the starting symmetry unless such an order lowers it. All this is at 0 K, for perfectly ordered crystals, without zero-point energy, spin–orbit coupling, a Hubbard U or long-range dispersion forces. VASP gives the energies, forces and stresses, and our own optimiser moves the atoms and the cell, with the stress corrected for the finite cutoff."}, "values": {"volume_Å3_per_atom": 8.41, "density_g_per_cm3": 6.91, "formation_energy_eV_per_atom": -3.045, "band_gap_eV": 4.84, "least_direct_gap_eV": 4.99, "magnetic_order": "none"}, "structure": {"cell": {"a": 4.367, "b": 6.886, "c": 8.948, "beta": 90.72}, "sites": [["Hf", "4e", 0.001, 0.1119, 0.1708], ["B", "4e", 0.4639, 0.0872, 0.6663], ["B", "4e", 0.4735, 0.7292, 0.5764], ["O", "4e", 0.2131, 0.5908, 0.8207], ["O", "4e", 0.2315, 0.597, 0.5319], ["O", "4e", 0.3032, 0.1554, 0.808], ["O", "4e", 0.3295, 0.6047, 0.1505], ["O", "4e", 0.3455, 0.2217, 0.5545]], "relaxed_in": "SCAN", "starting_structure": "a calculated one from the Materials Project", "before_relaxation": {"space_group": "P2_1/c", "cell": {"a": 4.373, "b": 6.889, "c": 8.959, "beta": 90.62}, "sites": [["Hf", "4e", 0.0008, 0.1119, 0.1705], ["B", "4e", 0.464, 0.0869, 0.6668], ["B", "4e", 0.4731, 0.7287, 0.5762], ["O", "4e", 0.2123, 0.5904, 0.8201], ["O", "4e", 0.2306, 0.5965, 0.5317], ["O", "4e", 0.3034, 0.155, 0.8086], ["O", "4e", 0.329, 0.6052, 0.1508], ["O", "4e", 0.3464, 0.2224, 0.5553]]}}, "notes_on_the_results": {"notes": ["Relaxed HfB₂O₅: space group P2_1/c, 32 atoms in the primitive cell, 8.41 Å³ per atom, 6.91 g/cm³", "Neighbours: Hf has 8 O at 2.07 to 2.40 Å [2 more O at 3.24 to 3.32 Å]. B1 and B2 have 4 O at 1.41 to 1.53 Å. O1 and O2 have 1 B at 1.41 to 1.45 Å and 2 Hf at 2.07 to 2.25 Å. O3 has 2 B at 1.50 and 1.53 Å (112° apart) and 2 Hf at 2.28 and 2.40 Å. O4 and O5 have 2 B at 1.45 to 1.47 Å (121 to 125° apart) and 1 Hf at 2.17 Å. The shortest Hf–Hf distance is 3.42 Å.", "Formation energy: −3.045 eV per atom, from hcp Hf (space group P6_3/mmc), α-rhombohedral B (space group R-3m) and O₂ molecules.", "Magnetism: no moments survive from a start with parallel spins.", "Band gap (SCAN): 4.84 eV, indirect, from the zone-boundary point k = (0.5, 0, 0) to Γ. The least direct gap is 4.99 eV, at Γ. Here k is in the reciprocal axes of the conventional cell."]}, "run_times": {"this_calculation": ["The learned potential PET-MAD, first guess at the structure, which DFT may not use (32 atoms): 17 s on 4 vCPUs (Intel Xeon).", "VASP, SCAN single point (32 atoms, 24 k-points, spin-polarised, light settings): 14 min on 4 vCPUs (AMD EPYC).", "VASP, SCAN single point (32 atoms, 90 k-points): 5.1 min on 16 vCPUs (AMD EPYC).", "The learned potential PET-OMat, finite-difference Hessian to precondition DFT's relaxation (32 atoms): 13 s on 4 vCPUs (AMD EPYC).", "VASP, SCAN relaxation (32 atoms, 24 k-points, 5 steps): 39 min on 16 vCPUs (AMD EPYC).", "VASP, SCAN single point with band energies (32 atoms, 36 k-points, bands at 120 k-points): 15 min on 16 vCPUs (AMD EPYC).", "Together these used 17 vCPU-hours."]}}